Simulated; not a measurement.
{"formula": "GdYScSbO7", "space_group": "Imma", "property": "refractive index and optical absorption", "method": {"name": "r²SCAN by independent particles, moved to HSE06's gap, without excitons, local fields, phonons or spin–orbit coupling", "program": "dft", "known_error": "We have no test on magnets, and in our tests on 54 other crystals with direct gaps over 1.2 eV, it missed the refractive index measured below the gap by 3% on average."}, "notes": ["In a magnet one shift for all transitions is crude, and those within an ion's own shell, which colour many such crystals, are missing. If p, d or f levels of Sb form a band edge, spin–orbit coupling mixes them, which can brighten a weak or forbidden transition, though not one that parity forbids, and can shrink the spread between polarisations. r²SCAN misplaces the f levels of Gd, so the transitions from or to them are unreliable.", "The remaining notes are on the crystal's structure and ground state.", "The gap in r²SCAN is typically 20 to 30% too narrow, by our tests.", "r²SCAN can choose the wrong magnetic order, or give one to a crystal that really has none."], "structure": {"cell": {"a": 7.308, "b": 7.404, "c": 10.357}, "sites": [["Gd", "4a", 0, 0, 0], ["Y", "4c", 0.25, 0.25, 0.25], ["Sc", "4d", 0.25, 0.25, 0.75], ["Sb", "4b", 0, 0, 0.5], ["O", "4e", 0, 0.25, 0.1322], ["O", "4e", 0, 0.25, 0.4292], ["O", "4e", 0, 0.25, 0.8478], ["O", "16j", 0.1991, 0.0292, 0.6259]], "relaxed_in": "r²SCAN", "starting_structure": "a calculated one from the Materials Project"}, "values": {"refractive_index_at_long_wavelengths": 1.96, "electronic_permittivity": 3.85, "refractive_index_at_589_nm": 2.0, "refractive_index_at_589_nm_by_polarisation": {"along a": 2.0, "along b": 1.99, "along c": 1.99}, "birefringence_at_long_wavelengths": 0.013, "birefringence_at_589_nm": 0.015, "abbe_number": 43, "onset_of_direct_absorption_at_1_per_μm_eV": 5.15, "onset_above_band_gap_eV": 0.39, "onset_of_direct_absorption_at_10_per_μm_eV": 6.0, "direct_absorption_at_589_nm_per_μm": 0, "efficiency_of_an_ideal_solar_cell_0.5_μm_thick_by_direct_absorption_percent": 0.0}, "ground_state": {"method": "r²SCAN", "program": "dft", "energy_above_hull_meV_per_atom": 0, "magnetic_order": "antiferromagnetic"}, "notes_on_the_results": {"notes": ["Every transition is moved up by 1.07 eV, which makes the least direct gap 4.94 eV, as in HSE06. The band gap in HSE06 is 4.76 eV, and without phonons nothing is absorbed between the two.", "The transition across r²SCAN's least direct gap, at Γ, is weak: its Kane energy 2|p|²/m is 0.68 eV, as a mean over polarisations (2.0 along a, 0.00 along b and 0.00 along c). The first transition at that point whose mean Kane energy is 1 eV or more lies 0.89 eV higher.", "Some polarisation reaches 1 per μm at 4.98 eV, and at 5.61 eV all of them do, a spread of 0.63 eV. By axis, it is first reached at 4.98 eV along a, 5.17 eV along b and 5.61 eV along c.", "Up to 12 eV, the mean ε₂, smoothed by 0.1 eV, has peaks of 5.3 at 8.4 eV and 5.4 at 10.9 eV.", "The onsets share the error of HSE06's gap. In our tests on crystals other than halides to which it gave 4 to 6 eV, HSE06 missed 14 measured band gaps by 0.4 eV on average, nearly always too narrow, and 28 edges of absorption by as much, either way."]}, "run_times": {"this_property": ["HSE06 single point with band energies (22 atoms, 3×3×3 k-mesh, bands at 5 k-points, spin-polarised): 1.7 min on 16 vCPUs (Intel Xeon).", "r²SCAN single point with independent-particle optics (22 atoms, 5×5×5 k-mesh, 204 bands, k·p interpolation between the k-points, spin-polarised): 3.2 min on 16 vCPUs (Intel Xeon).", "r²SCAN single point with independent-particle optics (22 atoms, 5×5×5 k-mesh, 1 k-point for the optics, 81 empty bands, spin-polarised): 79 s on 16 vCPUs (Intel Xeon).", "Together these used 99 vCPU-minutes."]}}